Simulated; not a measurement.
{"formula": "ZnAl2", "space_group": "P-3m1", "property": "plasma frequency and Fermi velocity", "method": {"name": "r²SCAN", "program": "The DFT code and BoltzTraP2 26.3.1", "known_error": "In our tests on 28 metals, its plasma frequencies missed the measured ones by 13% in the median and were mostly too high, most of all in the magnets Fe and FeSn, at 1.7 and 2.6 times the measured."}, "notes": ["BoltzTraP2 interpolated the bands from 1103 irreducible k-points. The sums over the Fermi surface are at 300 K, without spin–orbit coupling. The plasma frequency is Drude's, unscreened. All electrons are taken to have one mean free path λ, which isn't calculated. Correlations that make electrons heavier are left out."], "structure": {"cell": {"a": 2.815, "c": 6.787}, "sites": [["Zn", "1a", 0, 0, 0], ["Al", "2d", "1/3", "2/3", 0.3304]], "relaxed_in": "r²SCAN", "starting_structure": "a calculated one from the Materials Project"}, "values": {"plasma_frequency_eV": 11.09, "rms_fermi_velocity_1e5_m_per_s": 14.6, "resistivity_times_mean_free_path_1e-16_ohm_m2": 6.15, "lowest_plasma_frequency_eV": 10.83, "highest_plasma_frequency_eV": 11.57, "resistivity_times_mean_free_path_along_best_axis_1e-16_ohm_m2": 5.79, "resistivity_times_mean_free_path_along_worst_axis_1e-16_ohm_m2": 6.35}, "ground_state": {"method": "r²SCAN", "program": "dft", "energy_above_hull_meV_per_atom": 26, "magnetic_order": "none"}, "notes_on_the_results": {"notes": ["The plasma frequency is 10.83 eV in the ab plane and 11.57 along c, with a root mean square of 11.09. On their own k-mesh, these sums have 0.34 states per eV and atom at the Fermi level.", "The resistivity times λ is 6.35 × 10⁻¹⁶ Ω m² in the ab plane and 5.79 along c, with a harmonic mean of 6.15."]}, "run_times": {"this_property": ["r²SCAN single point with band energies, 5 runs (3 atoms, 1,125 k-points): from 5 s (bands at 449 k-points) to 10 s (bands at 1,103 k-points) on 4 vCPUs (Intel Xeon), summing to 39 s.", "BoltzTraP2, band interpolation and Boltzmann transport, 3 runs (3 atoms, 3 bands): from 11 s (183 irreducible k-points) to 20 s (1,103 irreducible k-points) on 4 vCPUs (AMD EPYC), summing to 43 s.", "Together these used 5.5 vCPU-minutes."]}}